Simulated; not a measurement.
{"subject": "Segregation of Cl in place of Al to the metastable form of the coincidence interface of Al-terminated θ-CuAl2(001) with Ta-terminated WC-type TaN(0001)", "series": ["Guests in place of Al at the metastable form of the coincidence interface of Al-terminated θ-CuAl2(001) with Ta-terminated WC-type TaN(0001), in which the guest changes", "Cl in place of Al at the interfaces of CuAl2 (θ phase), in which the other material or the faces that meet changes"], "method": "Plane-wave PAW r²SCAN, at a cutoff of 510 eV, with no spin–orbit coupling, zero-point energy or entropy. The periodic cell has 198 sites and one guest for every 1.08 nm² of the interface, 8.5 Å from its images. Its size is fixed, and its second interface, whose atoms are held, is 13.0 Å away across the CuAl2. The learned potential PET-MAD proposed forms at the interface from 69 starts. r²SCAN relaxed 6 of those forms, mostly the likeliest to be lowest. The perfect crystal, in a cell of 96 sites, was searched likewise. Throughout, the perfect crystal included, the guest replaces one Al atom. It may prefer another sort of site, which isn't compared here. A guest beside a vacancy wasn't tried, and a large one may lie lower there. Nor was it tried on the sites of the TaN or inside that, where it may lie lower. Relaxations ran to 0.015 eV/Å, looser than the program's default, on 4 k-points with a Gaussian smearing of 0.25 eV. Each energy is a single point on 22 k-points, at a smearing of 0.15 eV, with a search for lower electronic states, extrapolated to no smearing. In those the program solves a few k-points and interpolates to the rest, which isn't its default, and the search's trials take a coarser mesh. The other cells' meshes are about as dense. The other methods are such single points on r²SCAN's lowest structures, scaled to their own volume of CuAl2: PBEsol (480 eV, lengths × 1.0011) and RPBE (480 eV, lengths × 1.0199). Neighbours are an element's atoms up to 1.25 times as far as its nearest. A Bader charge is left out where the program warned that the basins are ill-defined. A segregation energy is a form's energy less that of the guest's lowest form in the perfect crystal, so a negative one means that the interface binds it. Whether the guest would dissolve or precipitate isn't tested.", "known_errors": "In our tests on 6 cases at interfaces, twice the area moved the lowest segregation energy by 0.04 eV on average (8% of the mean size, and at most 0.11 eV), and the change in the work of separation by 0.07 eV on average (8% of the mean size, and at most 0.18 eV). Harder searches on other potentials found a form over 0.05 eV lower, in the bulk or at the interface, in none of 20 random cases, and on the faces in 4 of 20. None of those tests had a compound wire or SiO2. ", "lab_check": "Too few measurements could be compared to pass or fail our segregation energies at interfaces. Against the only one, a loosely measured enthalpy at Al's interface with Al₂O₃, r²SCAN bound the guest too weakly, by 57% of the measured size.", "clean_interface": {"method": "r²SCAN", "surface_cells_of_wire_and_partner": [3, 15], "angle_between_their_shortest_lattice_vectors_deg": 15.0, "wire_strain_percent": 0, "partner_principal_strains_percent": [0.1, -3.7], "wire_thickness_A": 13.0, "partner_thickness_A": 11.0, "wire_atoms_in_a_full_layer": 18, "wire_atoms_added_at_the_interface": 3, "wires_outer_layers": [{"atoms": 15, "spacing_from_the_partners_first_layer_A": 2.29}], "pairs_across_the_interface": {"Al-N": {"shortest_A": 3.72}, "Al-Ta": {"shortest_A": 2.7, "within_3.49_A": {"pairs_per_nm2": 38.9, "mean_A": 2.84}}, "Cu-N": {"shortest_A": 3.61}, "Cu-Ta": {"shortest_A": 2.63, "within_3.62_A": {"pairs_per_nm2": 2.8, "mean_A": 2.74}}}, "work_of_separation_J_m2": 3.94, "parted_face": "The faces keep the interface's own arrangement or number of atoms, so they aren't both perfect.", "work_of_adhesion_against_a_perfect_face_J_m2": 3.65, "work_of_parting_one_layer_within_the_wire_J_m2": 2.19, "found_by": "learned potentials' searches over translations and the number of the wire's formula units, with the lowest forms relaxed in r²SCAN. The orientation and termination were chosen, and the interface was kept sharp."}, "doubts": ["Some of these results are doubtful; see the notes after them."], "in_the_perfect_crystal": [{"form": "in place of Al", "r²SCAN": {"site_without_the_guest": {"neighbours": "4 Cu at a mean 2.56 Å and 11 Al at a mean 3.04 Å", "Voronoi_volume_A3": 15.6}, "guest_off_that_site_A": 1.29, "guest_to_neighbours_A": {"Al": [2.39, 2.39, 2.43, 2.99], "Cu": [2.83, 2.83, 3.42, 3.42, 3.48, 3.48]}, "guest_Voronoi_volume_A3": 18.1, "largest_move_of_the_host_A": 0.47}}], "at_the_interface": [{"form": "in place of Al, 1.2 Å from the plane (the roomiest site)", "such_places_per_nm2": 0.93, "r²SCAN": {"site_without_the_guest": {"neighbours": "1 Cu at a mean 2.57 Å, 7 Al at a mean 2.94 Å and 3 Ta at a mean 2.88 Å", "Voronoi_volume_A3": 18.0}, "guest_off_that_site_A": 0.58, "guest_to_neighbours_A": {"Ta": [2.43, 2.46, 2.49], "Al": [2.94, 2.94, 3.13, 3.14, 3.17, 3.23, 3.53], "N": [3.24]}, "guest_Voronoi_volume_A3": 18.9, "largest_move_of_the_host_A": 0.6, "guest_Bader_charge_e": -0.85, "segregation_energy_eV": -0.71}}, {"form": "in place of Al, 1.2 Å from the plane", "such_places_per_nm2": 0.93, "r²SCAN": {"site_without_the_guest": {"neighbours": "1 Cu at a mean 2.47 Å, 8 Al at a mean 3.00 Å and 3 Ta at a mean 2.85 Å", "Voronoi_volume_A3": 17.3}, "guest_off_that_site_A": 0.55, "guest_to_neighbours_A": {"Ta": [2.4, 2.45, 2.48], "Al": [2.9, 3.03, 3.07, 3.07, 3.1, 3.31], "Cu": [3.13], "N": [3.21]}, "guest_Voronoi_volume_A3": 18.3, "largest_move_of_the_host_A": 0.3, "segregation_energy_eV": -0.31}}, {"form": "in place of Al, 1.1 Å from the plane (the tightest site)", "such_places_per_nm2": 0.93, "r²SCAN": {"site_without_the_guest": {"neighbours": "3 Cu at a mean 2.72 Å, 6 Al at a mean 2.89 Å and 3 Ta at a mean 2.81 Å", "Voronoi_volume_A3": 16.1}, "guest_off_that_site_A": 0.56, "guest_to_neighbours_A": {"Ta": [2.4, 2.41, 2.44], "Cu": [2.78, 3.26, 3.43], "Al": [2.95, 2.96, 2.98, 3.11, 3.16, 3.47], "N": [3.17]}, "guest_Voronoi_volume_A3": 17.0, "largest_move_of_the_host_A": 0.52, "guest_Bader_charge_e": -0.86, "segregation_energy_eV": -0.16}}, {"form": "in place of Al, 0.6 Å from the plane", "such_places_per_nm2": 0.93, "r²SCAN": {"site_without_the_guest": {"neighbours": "2 Cu at a mean 2.63 Å, 7 Al at a mean 2.94 Å and 3 Ta at a mean 2.87 Å", "Voronoi_volume_A3": 17.0}, "guest_off_that_site_A": 0.63, "guest_to_neighbours_A": {"Ta": [2.42, 2.43, 2.43], "Cu": [2.82, 3.51], "Al": [2.96, 2.99, 3.07, 3.08, 3.2, 3.22, 3.59], "N": [3.18]}, "guest_Voronoi_volume_A3": 17.4, "largest_move_of_the_host_A": 0.39, "guest_Bader_charge_e": -0.88, "segregation_energy_eV": -0.14}}, {"form": "in place of Al, 1.2 Å from the plane", "such_places_per_nm2": 0.93, "r²SCAN": {"site_without_the_guest": {"neighbours": "2 Cu at a mean 2.53 Å, 6 Al at a mean 2.90 Å and 3 Ta at a mean 2.83 Å", "Voronoi_volume_A3": 16.5}, "guest_off_that_site_A": 0.56, "guest_to_neighbours_A": {"Ta": [2.43, 2.44, 2.44], "Al": [2.96, 2.97, 2.98, 3.08, 3.16], "Cu": [3.04, 3.25, 3.25], "N": [3.2]}, "guest_Voronoi_volume_A3": 17.9, "largest_move_of_the_host_A": 0.48, "segregation_energy_eV": 0.03}}, {"form": "in place of Al, 1.1 Å from the plane", "such_places_per_nm2": 0.93, "r²SCAN": {"site_without_the_guest": {"neighbours": "1 Cu at a mean 2.45 Å, 6 Al at a mean 2.86 Å and 3 Ta at a mean 2.81 Å", "Voronoi_volume_A3": 17.1}, "guest_off_that_site_A": 0.42, "guest_to_neighbours_A": {"Ta": [2.42, 2.5, 2.58], "Al": [2.79, 2.99, 3.04, 3.09, 3.18, 3.31], "N": [3.31]}, "guest_Voronoi_volume_A3": 19.2, "largest_move_of_the_host_A": 0.71, "segregation_energy_eV": 0.2}}], "lowest_form": {"segregation_energy_eV": {"r²SCAN": -0.71, "PBEsol": -0.87, "RPBE": -0.56}, "agreement": "The methods agree on the sign. In r²SCAN, PBEsol and RPBE the interface binds the guest. They span 0.31 eV, or 36% of the largest."}, "cohesion": {"method": "The cell is parted between its two materials by 13 Å of vacuum, with a dipole correction, and relaxed. The change in the work of separation is the guest's energy on the faces less that in its lowest form at the interface (Rice and Wang's measure), so a positive one strengthens it and a negative one embrittles it. This is ideal brittle parting, with no plasticity, and it matters only as far as the guest gathers there. r²SCAN relaxed 4 of the potential's forms on the faces. The two materials stay joined at the cell's second interface.", "lab_check": "This sort missed its lab check, of the sign of a guest's effect on adhesion. With the guest in the lowest form that counted on either face, r²SCAN (in some cases r²SCAN+rVV10) had the right sign in 12 of 13 cases where it lowers a measured adhesion, and in 6 of 11 where it raises one (3 of 11 before we found values on oxides' faces unsound, and stopped counting them). With the guest kept on the wire's face those were 9 of 13 and 9 of 11. Most of the measurements are loose, and a bare face can be far more reactive than a real one.", "doubts": ["Some of these results are doubtful; see the notes after them."], "with_the_guest_on_the_face_of_the_wire": {"form": "1.1 Å beyond the outermost plane of the face of CuAl2, with one Al site left empty 2.4 Å away", "r²SCAN": {"site_without_the_guest": {"neighbours": "5 Al at a mean 2.74 Å and 1 Cu at a mean 2.76 Å"}, "guest_off_that_site_A": 2.38, "guest_to_neighbours_A": {"Al": [2.15]}, "largest_move_of_the_host_A": 0.28, "guest_Bader_charge_e": -0.86, "change_in_work_function_eV": 0.37, "segregation_energy_eV": -3.92}, "change_in_work_of_separation_eV_per_guest": {"r²SCAN": -3.22, "PBEsol": -2.86, "RPBE": -3.21}}, "with_the_guest_on_the_face_of_the_other_material": {"form": "1.9 Å beyond the outermost plane of the face of TaN, with one Al site left empty on the other face", "r²SCAN": {"site_without_the_guest": {"neighbours": "4 Al at a mean 2.67 Å and 1 Cu at a mean 2.75 Å"}, "guest_to_neighbours_A": {"Ta": [2.53, 2.53, 2.53], "N": [3.3]}, "largest_move_of_the_host_A": 0.3, "guest_Bader_charge_e": -0.69, "change_in_work_function_eV": -0.22}}, "notes_on_the_results": {"doubts": ["Relaxed again without the guest, the host of the form on the CuAl2 ends in another form, 0.14 eV below the clean parted cell in r²SCAN. The guest's energies there count from that host. If it takes that form only once the guest has gone, they're too high by as much.", "Relaxed again without the guest, the host of the form on the TaN ends in another form, 0.24 eV below the clean parted cell in r²SCAN. The guest's energies there count from that host. If it takes that form only once the guest has gone, they're too high by as much.", "In r²SCAN, on the faces, the cell without the guest is magnetic, which may be an artefact.", "The clean CuAl2 parts more easily within itself, so this isn't where the joint would break, and its own atoms may also gain by staying on the other face.", "So its faces are metastable, and the value of a guest that disturbs them is unsure by up to about 0.5 eV."]}}, "structure": {"about": "The lowest form at the interface, relaxed in r²SCAN, in Å, from the guest outwards. The interface is normal to z.", "cell": [[6.001, 6.001, 0.0], [-12.001, 6.001, 0.0], [-0.606, -0.121, 23.986]], "atoms": "Cl 0.00 0.00 0.00; Ta 1.58 0.39 1.80; Ta -0.44 -1.63 1.79; Ta -1.27 1.20 1.77; Al 2.01 2.06 -0.59; Al -2.08 -1.99 -0.61; Al -2.95 0.88 -0.57; Al -1.12 2.90 -0.43; Al 2.99 -0.94 -0.50; Al 1.02 -3.02 -0.51; N -0.06 -0.01 3.24; Cu -0.39 -2.67 -2.27; Al -1.21 -0.63 -3.26; Cu 2.86 0.54 -2.29; Ta 0.74 3.20 1.77; Ta -3.26 -0.81 1.74; Ta 2.37 -2.41 1.78; Al 0.88 1.23 -3.52; Al 1.68 -1.50 -3.13; Cu 0.38 3.24 -2.17; Al -1.66 2.07 -2.99; N 1.94 2.00 3.23; N -2.06 -2.00 3.23; N 2.74 -0.80 3.25; N 0.74 -2.81 3.25; N -0.87 2.80 3.23; N -2.87 0.79 3.24; Ta 3.56 2.40 1.74; Ta 4.36 -0.38 1.82; Ta 0.34 -4.41 1.78; Ta -2.09 4.01 1.78; Ta -4.06 1.99 1.81; Al 4.72 1.30 -0.64; Ta 1.54 0.39 4.69; Ta -0.46 -1.61 4.69; Ta -1.26 1.19 4.68; Al -4.88 -1.15 -0.55; Al 3.75 -3.57 -0.59; Cu -3.99 2.30 -2.54; Cu -0.12 -2.58 -4.65; Al -3.87 3.65 -0.47; Cu -3.15 0.58 -4.35; Al -4.07 -1.42 -3.36; Cu 3.02 0.42 -4.64; Cu -0.07 3.40 -4.54; Cu 5.49 -1.41 -0.37; Ta 0.74 3.19 4.68; Al 0.86 -4.57 -3.33; Al 3.78 2.47 -3.52; Ta -3.26 -0.81 4.68; Ta 2.34 -2.41 4.70; Al 0.88 -0.50 -5.73; Al -5.59 1.53 -0.51; Al 4.87 -0.65 -3.13; N 4.73 1.21 3.26; N -4.87 -1.20 3.23; Al -1.04 1.43 -5.72; N 3.54 -3.60 3.25; Al -1.31 5.03 -3.15; N -3.68 3.60 3.27; Al 3.65 -3.35 -3.62; N -0.07 -0.01 6.14; Al -2.15 -1.51 -5.66; Ta -6.06 -0.02 1.76; Ta 3.14 -5.19 1.79; Ta 5.16 -3.21 1.79; Ta 3.54 2.39 4.69; Ta 4.33 -0.40 4.70; Ta 0.33 -4.40 4.70; Ta -2.07 3.99 4.68; Ta -4.07 1.99 4.69; Cu 3.05 -5.33 -2.21; Al 2.02 2.55 -5.70; N 5.53 -1.60 3.26; N -5.67 1.59 3.25; N 1.93 1.99 6.14; Cu 5.65 -2.92 -2.22; N 2.73 -0.81 6.16; N -2.07 -2.01 6.14; N -0.87 2.78 6.13; N 0.73 -2.81 6.16; N -2.87 0.79 6.14; Al -5.68 1.07 -3.63; Al 1.93 -3.53 -5.81; Al 3.94 -1.56 -5.83; Al -4.01 2.55 -5.66; Al 7.38 0.29 -0.48; Ta 7.14 -1.20 1.82; Cu -0.10 -2.54 -7.04; Cu -3.06 0.52 -6.86; Al -2.12 4.40 -5.76; Cu 3.00 0.52 -7.01; Ta 5.13 -3.21 4.69; Ta -6.07 -0.01 4.68; Ta 3.13 -5.21 4.69; Al -7.67 -0.45 -0.48; Al -5.12 -0.47 -5.80; Cu -0.05 3.50 -6.92; Ta 1.53 0.38 7.61; Ta -0.47 -1.62 7.61; Ta -1.27 1.18 7.61; Cu 2.91 -5.59 -4.61; N 4.73 1.19 6.16; Cu 5.92 -2.53 -4.57; Al 5.04 1.39 -5.92; N -4.87 -1.21 6.13; N 3.53 -3.61 6.14; N -3.67 3.59 6.13; Al -0.99 -0.37 -7.93; Al 1.01 1.52 -7.99; N 7.53 0.41 3.26; Ta 0.73 3.18 7.59; Ta -3.27 -0.82 7.59; Ta 2.33 -2.42 7.62; N -7.67 -0.40 3.24; Al 7.65 -1.27 -3.09; Al 2.03 -1.54 -7.99; N 5.52 -1.61 6.14; N -5.67 1.59 6.13; Ta 7.13 -1.21 4.70; Ta 3.53 2.38 7.60; Ta 4.33 -0.41 7.62; Ta -2.07 3.98 7.58; Al -2.22 2.67 -8.09; Ta 0.33 -4.41 7.62; Ta -4.07 1.98 7.58; Al -3.71 -1.72 -7.99; Al 6.92 -0.50 -5.82; N -0.08 -0.02 9.05; Al -7.05 1.44 -5.88; N 1.92 1.98 9.03; Cu 2.92 -5.58 -7.05; N -2.08 -2.01 9.03; N -0.89 2.78 9.05; N 2.73 -0.83 9.07; Al 1.03 -4.45 -8.34; Al 3.89 -3.36 -8.01; N -2.87 0.79 9.05; N 0.73 -2.83 9.07; Cu 6.03 -2.47 -7.01; Cu 0.16 -2.10 -9.36; Al -5.04 1.48 -8.08; Al 5.00 -0.50 -8.30; Ta 5.13 -3.22 7.59; Ta -6.07 -0.02 7.58; N 7.53 0.40 6.14; Ta 3.13 -5.22 7.59; Cu -3.06 0.38 -9.26; Cu 2.74 0.33 -9.37; N -7.67 -0.41 6.13; Cu 0.26 3.65 -9.28; Al -0.64 1.27 -9.99; Al 4.23 2.30 -8.87; N 4.71 1.19 9.08; N -4.90 -1.20 9.02; N -3.68 3.59 8.98; N 3.52 -3.61 9.04; Ta 7.13 -1.21 7.58; Ta 1.56 0.37 10.50; Ta -0.47 -1.65 10.50; Al -6.96 -0.47 -8.06; N 5.52 -1.63 9.03; Ta -1.25 1.16 10.59; N -5.69 1.58 9.01; Al -4.13 4.67 -8.79; Ta 0.73 3.19 10.47; Ta -3.28 -0.83 10.46; Ta 2.35 -2.45 10.60; Al 1.33 -0.71 -11.11; Al -1.42 -1.13 -11.10; Cu 3.34 -5.21 -9.39; Ta 3.50 2.40 10.51; Cu 5.78 -2.74 -9.39; Ta -2.10 4.00 10.45; Al 1.77 2.06 -11.08; Ta -4.10 2.01 10.45; Ta 4.35 -0.45 10.55; Ta 0.36 -4.44 10.55; Al 1.95 -3.44 -10.91; Al 4.07 -1.32 -10.91; Cu -0.41 -3.27 -11.29; N 7.53 0.38 9.02; Cu -2.56 0.97 -11.47; N -7.67 -0.41 9.01; Cu -0.34 3.19 -11.47; Al -4.25 -1.10 -11.12; Al -2.83 3.46 -11.11; Cu 3.90 1.04 -11.29; Ta 5.14 -3.25 10.47; Ta 3.16 -5.24 10.47; Al -4.89 1.60 -11.01; Ta -6.08 -0.02 10.53; Al 6.23 0.41 -10.90; Al 4.47 -3.86 -11.15; Ta 7.15 -1.25 10.43; Al -6.96 -0.49 -11.01; Cu 6.70 -1.92 -11.37; Cu 8.56 -0.07 -11.37"}, "notes_on_the_results": {"doubts": ["The clean interface is only metastable. "]}, "run_times": ["relaxations with the learned potential PET-MAD, which propose the guest's sites, 3 runs (96 to 198 atoms): 79 to 1,835 s each on 16 vCPUs (AMD EPYC).", "r²SCAN relaxation, 9 runs (96 atoms): 94 to 552 s each on 8 vCPUs (AMD EPYC, Intel Xeon).", "r²SCAN single point, with a search for lower electronic states, in the DFT code, 2 runs (96 atoms): 359 to 745 s each on 8 vCPUs (AMD EPYC, Intel Xeon).", "PBEsol stresses of the perfect crystal, for its lattice, in the DFT code (6 atoms): 51 s on 16 vCPUs (AMD EPYC).", "PBEsol single point, with a search for lower electronic states, in the DFT code, 2 runs (96 atoms): 172 to 186 s each on 8 vCPUs (AMD EPYC, Intel Xeon).", "RPBE stresses of the perfect crystal, for its lattice, in the DFT code (6 atoms): 49 s on 16 vCPUs (AMD EPYC).", "RPBE single point, with a search for lower electronic states, in the DFT code, 2 runs (96 atoms): 235 to 327 s each on 8 vCPUs (AMD EPYC, Intel Xeon).", "r²SCAN relaxation, 11 runs (198 atoms): 308 to 1,583 s each on 16 vCPUs (AMD EPYC, Intel Xeon).", "r²SCAN single point, with a search for lower electronic states, in the DFT code, 6 runs (198 atoms): 1,665 to 3,264 s each on 16 vCPUs (AMD EPYC, Intel Xeon).", "r²SCAN single point, with a search for lower electronic states, in the DFT code, in which at least one calculation stopped for want of memory: 234 s on 16 vCPUs (AMD EPYC).", "r²SCAN single point, with a search for lower electronic states, in the DFT code, 5 runs (198 atoms): 62 to 514 s each on one H100.", "PBEsol single point, with a search for lower electronic states, in the DFT code, 5 runs (198 atoms): 32 to 92 s each on one H100.", "PBEsol single point, with a search for lower electronic states, in the DFT code, 2 runs (198 atoms): 38 to 74 s each on one H200.", "RPBE single point, with a search for lower electronic states, in the DFT code, 5 runs (198 atoms): 32 to 211 s each on one H100.", "RPBE single point, with a search for lower electronic states, in the DFT code, 2 runs (198 atoms): 30 to 178 s each on one H200.", "r²SCAN relaxation (198 atoms): 26 s on one H200.", "r²SCAN relaxation, 8 runs (198 atoms): 26 to 66 s each on one H100.", "r²SCAN single point, with a search for lower electronic states, in the DFT code (198 atoms): 482 s on one H200."]}